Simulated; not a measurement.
{"formula": "ErP5O14", "space_group": "Pnma", "property": "band gap", "method": {"name": "HSE06, without phonons or spin–orbit coupling", "program": "our DFT code"}, "notes": ["Real 4f levels can lie within the gap, and absorb light below it.", "The remaining notes are on the crystal's structure and ground state.", "Er is calculated as trivalent, with its 4f electrons held in the core, so their moment and levels are left out. Its PAW file is pslibrary's, regenerated with an added f projector that was set by agreement with VASP."], "structure": {"cell": {"a": 8.698, "b": 12.67, "c": 8.932}, "sites": [["Er", "4c", 0.0195, 0.25, 0.0564], ["P", "4c", 0.4276, 0.25, 0.0074], ["P", "8d", 0.0089, 0.5818, 0.2974], ["P", "8d", 0.2429, 0.5697, 0.7736], ["O", "4c", 0.2709, 0.25, 0.9419], ["O", "4c", 0.4593, 0.25, 0.1691], ["O", "8d", 0.0056, 0.6357, 0.1525], ["O", "8d", 0.0256, 0.1529, 0.5638], ["O", "8d", 0.112, 0.5079, 0.6799], ["O", "8d", 0.1561, 0.1193, 0.1607], ["O", "8d", 0.1658, 0.5296, 0.3438], ["O", "8d", 0.1731, 0.6293, 0.898]], "relaxed_in": "r²SCAN", "starting_structure": "a calculated one from the Materials Project"}, "values": {"band_gap_eV": 7.66, "gap_type": "direct", "valence_top_at": "Γ", "conduction_bottom_at": "Γ", "least_direct_gap_eV": 7.66}, "ground_state": {"method": "r²SCAN", "program": "our DFT code", "energy_above_hull_meV_per_atom": 0, "band_gap_eV": 6.46, "magnetic_order_without_4f_moments": "none"}, "notes_on_the_results": {"on_the_method": {"known_error": "In our tests on 19 crystals other than halides to which it gave over 6 eV, HSE06 missed the measured gap, mostly an edge of absorption, by 0.65 eV on average, and was usually too narrow."}}, "run_times": {"this_property": ["Our DFT code, HSE06 single point with band energies (80 atoms, 8 k-points, bands at 4 k-points): 11 min on 32 vCPUs (Intel Xeon)."]}}